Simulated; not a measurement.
{"series": "Core levels of the products of the adsorption of SiH2Cl2 on hydroxylated amorphous oxides", "what_changes": "the oxide", "about": "These values are gathered from the members' own records, and the series may have further members that aren't given here. A pair of members is compared in the methods that have both. The methods disagree on it if two put it in opposite orders, each by more than any stated margin, and it's otherwise too close to tell if one is within that margin. Signs are counted likewise. A percentage is null where the mean size is within the margin. Agreement between methods doesn't show that they're right.", "quantities": [{"quantity": "Si 2p3/2 binding energy from the clean face's vacuum level, in eV", "methods_and_checks": ["Plane-wave PAW DFT in VASP 6.6.1, as the difference of total energies with and without a core hole, corrected on a surface for the hole's periodic images. Each functional takes the same structure, which r²SCAN+rVV10 in our DFT code relaxed, mostly from a learned potential's proposal. Each element's binding energies are tied to one measured line, so the functionals' agreement on their size shows little, and it's their changes between members that test them. The runs have a frozen core, and on our test molecules r²SCAN's 2p shifts of Al, Si, P and S were on average 6 to 7% larger than all-electron PySCF's, by up to 0.6 eV, and some metals' were off by as large a share or more. A small shift whose initial- and final-state parts nearly cancel can be off by a larger one. A member with unlike atoms of an element gives the sort that its note names. Unless the quantity names an element, that atom can be of another element from one member to the next, as the one that binds comes first. Outside metals each face has its own zero, its vacuum level, so a change of binding energy between faces includes that of their potentials, and spectra wouldn't show it as it stands. Members can differ in their site and coverage, and their own records have the known errors."], "members": [{"member": "amorphous InGaZnO₄ with 6.9 OH per nm²", "note": "2p3/2 of Si in ClH2Si, bonded to 2 H and Cl, and to O of the surface; its sort is unchecked against measurements", "r²SCAN": 106.78, "HSE06": 106.86, "PBEsol": 106.62}, {"member": "amorphous Ta₂O₅ with 4.7 OH per nm²", "note": "2p3/2 of Si in ClH2Si, bonded to 2 H and Cl, and to O of the surface; its sort is unchecked against measurements", "r²SCAN": 106.71, "HSE06": 106.79, "PBEsol": 106.58}], "agreement": {"margin": 0.1, "all methods": {"on_each_member's_sign": {"agree": 2, "disagree": 0}, "on_each_pair's_order": {"agree": 0, "disagree": 0, "too_close_to_tell": 1}}, "HSE06 against r²SCAN": {"on_each_member's_sign": {"agree": 2, "disagree": 0}, "on_each_pair's_order": {"agree": 0, "disagree": 0, "too_close_to_tell": 1}, "mean_difference": 0.08, "mean_absolute_difference_as_percent_of_the_mean_size": 0.1, "mean_absolute_difference_in_changes_between_members_as_percent_of_their_mean_size": null}, "PBEsol against r²SCAN": {"on_each_member's_sign": {"agree": 2, "disagree": 0}, "on_each_pair's_order": {"agree": 0, "disagree": 0, "too_close_to_tell": 1}, "mean_difference": -0.145, "mean_absolute_difference_as_percent_of_the_mean_size": 0.1, "mean_absolute_difference_in_changes_between_members_as_percent_of_their_mean_size": null}}}, {"quantity": "shift from free SiH2Cl2's Si bonded to 2 H and 2 Cl, in eV", "methods_and_checks": ["Plane-wave PAW DFT in VASP 6.6.1, as the difference of total energies with and without a core hole, corrected on a surface for the hole's periodic images. Each functional takes the same structure, which r²SCAN+rVV10 in our DFT code relaxed, mostly from a learned potential's proposal. Each element's binding energies are tied to one measured line, so the functionals' agreement on their size shows little, and it's their changes between members that test them. The runs have a frozen core, and on our test molecules r²SCAN's 2p shifts of Al, Si, P and S were on average 6 to 7% larger than all-electron PySCF's, by up to 0.6 eV, and some metals' were off by as large a share or more. A small shift whose initial- and final-state parts nearly cancel can be off by a larger one. A member with unlike atoms of an element gives the sort that its note names. Unless the quantity names an element, that atom can be of another element from one member to the next, as the one that binds comes first. Outside metals each face has its own zero, its vacuum level, so a change of binding energy between faces includes that of their potentials, and spectra wouldn't show it as it stands. Members can differ in their site and coverage, and their own records have the known errors."], "members": [{"member": "amorphous InGaZnO₄ with 6.9 OH per nm²", "note": "2p3/2 of Si in ClH2Si, bonded to 2 H and Cl, and to O of the surface; counted from free SiH2Cl2's Si bonded to 2 H and 2 Cl; its sort is unchecked against measurements", "r²SCAN": -2.07, "HSE06": -2.03, "PBEsol": -2.12}, {"member": "amorphous Ta₂O₅ with 4.7 OH per nm²", "note": "2p3/2 of Si in ClH2Si, bonded to 2 H and Cl, and to O of the surface; counted from free SiH2Cl2's Si bonded to 2 H and 2 Cl; its sort is unchecked against measurements", "r²SCAN": -2.14, "HSE06": -2.1, "PBEsol": -2.16}], "agreement": {"margin": 0.1, "all methods": {"on_each_member's_sign": {"agree": 2, "disagree": 0}, "on_each_pair's_order": {"agree": 0, "disagree": 0, "too_close_to_tell": 1}}, "HSE06 against r²SCAN": {"on_each_member's_sign": {"agree": 2, "disagree": 0}, "on_each_pair's_order": {"agree": 0, "disagree": 0, "too_close_to_tell": 1}, "mean_difference": 0.04, "mean_absolute_difference_as_percent_of_the_mean_size": 1.9, "mean_absolute_difference_in_changes_between_members_as_percent_of_their_mean_size": null}, "PBEsol against r²SCAN": {"on_each_member's_sign": {"agree": 2, "disagree": 0}, "on_each_pair's_order": {"agree": 0, "disagree": 0, "too_close_to_tell": 1}, "mean_difference": -0.035, "mean_absolute_difference_as_percent_of_the_mean_size": 1.7, "mean_absolute_difference_in_changes_between_members_as_percent_of_their_mean_size": null}}}, {"quantity": "Cl 2p3/2 binding energy from the clean face's vacuum level, in eV", "methods_and_checks": ["Plane-wave PAW DFT in VASP 6.6.1, as the difference of total energies with and without a core hole, corrected on a surface for the hole's periodic images. Each functional takes the same structure, which r²SCAN+rVV10 in our DFT code relaxed, mostly from a learned potential's proposal. Each element's binding energies are tied to one measured line, so the functionals' agreement on their size shows little, and it's their changes between members that test them. The runs have a frozen core, and on our test molecules r²SCAN's 2p shifts of Al, Si, P and S were on average 6 to 7% larger than all-electron PySCF's, by up to 0.6 eV, and some metals' were off by as large a share or more. A small shift whose initial- and final-state parts nearly cancel can be off by a larger one. A member with unlike atoms of an element gives the sort that its note names. Unless the quantity names an element, that atom can be of another element from one member to the next, as the one that binds comes first. Outside metals each face has its own zero, its vacuum level, so a change of binding energy between faces includes that of their potentials, and spectra wouldn't show it as it stands. Members can differ in their site and coverage, and their own records have the known errors."], "members": [{"member": "amorphous InGaZnO₄ with 6.9 OH per nm²", "note": "2p3/2 of Cl, bonded to Ga of the surface; its sort is unchecked against measurements", "r²SCAN": 203.51, "HSE06": 203.54, "PBEsol": 203.48}, {"member": "amorphous Ta₂O₅ with 4.7 OH per nm²", "note": "2p3/2 of Cl, bonded to Ta of the surface; its sort is unchecked against measurements", "r²SCAN": 202.59, "HSE06": 202.64, "PBEsol": 202.61}], "agreement": {"margin": 0.1, "all methods": {"on_each_member's_sign": {"agree": 2, "disagree": 0}, "on_each_pair's_order": {"agree": 1, "disagree": 0}}, "HSE06 against r²SCAN": {"on_each_member's_sign": {"agree": 2, "disagree": 0}, "on_each_pair's_order": {"agree": 1, "disagree": 0}, "mean_difference": 0.04, "mean_absolute_difference_as_percent_of_the_mean_size": 0.0, "mean_absolute_difference_in_changes_between_members_as_percent_of_their_mean_size": 2.2}, "PBEsol against r²SCAN": {"on_each_member's_sign": {"agree": 2, "disagree": 0}, "on_each_pair's_order": {"agree": 1, "disagree": 0}, "mean_difference": -0.005, "mean_absolute_difference_as_percent_of_the_mean_size": 0.0, "mean_absolute_difference_in_changes_between_members_as_percent_of_their_mean_size": 5.4}}}, {"quantity": "shift from free SiH2Cl2's Cl bonded to Si, in eV", "methods_and_checks": ["Plane-wave PAW DFT in VASP 6.6.1, as the difference of total energies with and without a core hole, corrected on a surface for the hole's periodic images. Each functional takes the same structure, which r²SCAN+rVV10 in our DFT code relaxed, mostly from a learned potential's proposal. Each element's binding energies are tied to one measured line, so the functionals' agreement on their size shows little, and it's their changes between members that test them. The runs have a frozen core, and on our test molecules r²SCAN's 2p shifts of Al, Si, P and S were on average 6 to 7% larger than all-electron PySCF's, by up to 0.6 eV, and some metals' were off by as large a share or more. A small shift whose initial- and final-state parts nearly cancel can be off by a larger one. A member with unlike atoms of an element gives the sort that its note names. Unless the quantity names an element, that atom can be of another element from one member to the next, as the one that binds comes first. Outside metals each face has its own zero, its vacuum level, so a change of binding energy between faces includes that of their potentials, and spectra wouldn't show it as it stands. Members can differ in their site and coverage, and their own records have the known errors."], "members": [{"member": "amorphous InGaZnO₄ with 6.9 OH per nm²", "note": "2p3/2 of Cl, bonded to Ga of the surface; counted from free SiH2Cl2's Cl bonded to Si; its sort is unchecked against measurements", "r²SCAN": -2.94, "HSE06": -2.89, "PBEsol": -2.98}, {"member": "amorphous Ta₂O₅ with 4.7 OH per nm²", "note": "2p3/2 of Cl, bonded to Ta of the surface; counted from free SiH2Cl2's Cl bonded to Si; its sort is unchecked against measurements", "r²SCAN": -3.87, "HSE06": -3.8, "PBEsol": -3.85}], "agreement": {"margin": 0.1, "all methods": {"on_each_member's_sign": {"agree": 2, "disagree": 0}, "on_each_pair's_order": {"agree": 1, "disagree": 0}}, "HSE06 against r²SCAN": {"on_each_member's_sign": {"agree": 2, "disagree": 0}, "on_each_pair's_order": {"agree": 1, "disagree": 0}, "mean_difference": 0.06, "mean_absolute_difference_as_percent_of_the_mean_size": 1.8, "mean_absolute_difference_in_changes_between_members_as_percent_of_their_mean_size": 2.2}, "PBEsol against r²SCAN": {"on_each_member's_sign": {"agree": 2, "disagree": 0}, "on_each_pair's_order": {"agree": 1, "disagree": 0}, "mean_difference": -0.01, "mean_absolute_difference_as_percent_of_the_mean_size": 0.9, "mean_absolute_difference_in_changes_between_members_as_percent_of_their_mean_size": 6.5}}}, {"quantity": "shift from the substrate's own line, of a surface atom that the species has changed, in eV", "methods_and_checks": ["Plane-wave PAW DFT in VASP 6.6.1, as the difference of total energies with and without a core hole, corrected on a surface for the hole's periodic images. Each functional takes the same structure, which r²SCAN+rVV10 in our DFT code relaxed, mostly from a learned potential's proposal. Each element's binding energies are tied to one measured line, so the functionals' agreement on their size shows little, and it's their changes between members that test them. The runs have a frozen core, and on our test molecules r²SCAN's 2p shifts of Al, Si, P and S were on average 6 to 7% larger than all-electron PySCF's, by up to 0.6 eV, and some metals' were off by as large a share or more. A small shift whose initial- and final-state parts nearly cancel can be off by a larger one. A member with unlike atoms of an element gives the sort that its note names. Unless the quantity names an element, that atom can be of another element from one member to the next, as the one that binds comes first. Outside metals each face has its own zero, its vacuum level, so a change of binding energy between faces includes that of their potentials, and spectra wouldn't show it as it stands. Members can differ in their site and coverage, and their own records have the known errors."], "members": [{"member": "amorphous InGaZnO₄ with 6.9 OH per nm²", "note": "1s of surface O bonded to Zn and Ga, and to Si of the species; its sort is unchecked against measurements", "r²SCAN": 1.78, "HSE06": 1.77, "PBEsol": 1.72}, {"member": "amorphous Ta₂O₅ with 4.7 OH per nm²", "note": "4f7/2 of surface Ta bonded to 5 O, and to Cl of the species; its sort is unchecked against measurements", "r²SCAN": -0.15, "HSE06": -0.16, "PBEsol": -0.16}], "agreement": {"margin": 0.1, "all methods": {"on_each_member's_sign": {"agree": 2, "disagree": 0}, "on_each_pair's_order": {"agree": 1, "disagree": 0}}, "HSE06 against r²SCAN": {"on_each_member's_sign": {"agree": 2, "disagree": 0}, "on_each_pair's_order": {"agree": 1, "disagree": 0}, "mean_difference": -0.01, "mean_absolute_difference_as_percent_of_the_mean_size": 1.0, "mean_absolute_difference_in_changes_between_members_as_percent_of_their_mean_size": 0.0}, "PBEsol against r²SCAN": {"on_each_member's_sign": {"agree": 2, "disagree": 0}, "on_each_pair's_order": {"agree": 1, "disagree": 0}, "mean_difference": -0.035, "mean_absolute_difference_as_percent_of_the_mean_size": 3.6, "mean_absolute_difference_in_changes_between_members_as_percent_of_their_mean_size": 2.6}}}]}